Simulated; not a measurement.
{"formula": "Li3AsSe4", "space_group": "Pmn2_1", "property": "band gap", "method": {"name": "HSE06, without phonons or spin–orbit coupling, but for the values that name the coupling", "program": "dft", "known_error": "In our tests on 150 semiconductors to which it gave 1 to 4 eV, HSE06 missed the measured gap by 0.3 eV on average, and was up to about 1 eV too narrow in ionic ones."}, "notes": ["HSE06's band edges were sought on its k-mesh, at points where the ground state's bands lie at or near their edges, and where its own levels pointed to a narrower gap. So a place that symmetry doesn't fix is usually taken from those bands, and is only rough.", "Coordinates of k are in the reciprocal axes of the conventional cell."], "structure": {"cell": {"a": 8.272, "b": 7.016, "c": 6.637}, "sites": [["Li", "2a", 0, 0.1472, 0], ["Li", "4b", 0.2421, 0.3153, 0.4859], ["As", "2a", 0, 0.8196, 0.4875], ["Se", "2a", 0, 0.1306, 0.6078], ["Se", "2a", 0, 0.8072, 0.1361], ["Se", "4b", 0.2307, 0.6634, 0.6027]], "relaxed_in": "r²SCAN", "starting_structure": "a calculated one from the Alexandria database"}, "values": {"band_gap_eV": 2.36, "gap_type": "indirect", "valence_top_at": "zone-boundary point k = (0, 0.5, 0)", "conduction_bottom_at": "near k = (0, 0, 0.39)", "least_direct_gap_eV": 2.46, "least_direct_gap_at": "near k = (0, 0, 0.37)", "band_gap_with_spin_orbit_eV": 2.34}, "ground_state": {"method": "r²SCAN", "program": "dft", "energy_above_hull_meV_per_atom": 15, "band_gap_eV": 1.69, "magnetic_order": "none"}, "notes_on_the_results": {"notes": ["The gap with spin–orbit coupling is HSE06's, less the 0.02 eV that the coupling takes from the gap in r²SCAN on this structure."]}, "run_times": {"this_property": ["HSE06 single point with band energies (16 atoms, 36 k-points, bands at 10 k-points): 70 s on 16 vCPUs (Intel Xeon).", "r²SCAN+SOC single point with band energies (16 atoms, 36 k-points, with a search for the band edges over many further k-points): 1.7 min on 16 vCPUs (Intel Xeon).", "Together these used 46 vCPU-minutes.", "Of these, the runs added for a study of the band edges with spin–orbit coupling (methods run: r²SCAN+SOC) used 27 vCPU-minutes.", "A calculation may also rest on runs that weren't added for it."]}}